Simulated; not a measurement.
{"formula": "Na3Ag3ZnCl8", "space_group": "R-3m", "property": "effective masses", "method": {"name": "r²SCAN without spin–orbit coupling or phonons, as the bare bands' conductivity masses, averaged over each edge's carriers at 300 K", "program": "The DFT code and BoltzTraP2 26.3.1", "known_error": "We have no test on bands as narrow as its holes', whose masses depend strongly on the functional, and whose real carriers often hop as small polarons, while in our tests the electrons' masses of 12 semiconductors were 8% off HSE06's."}, "notes": ["A carrier's mass is the harmonic mean over directions.", "The distance to the next band is the least at one k-point, among the states within 0.1 eV of the edge.", "Spin–orbit coupling splits a degenerate valence top, and can make the holes' density-of-states mass lighter.", "The remaining notes are on the crystal's structure and ground state.", "r²SCAN puts Cu's and Ag's filled d levels too high, so such a compound's gap is typically 1 to 2 eV too narrow, and can close."], "structure": {"cell": {"a": 7.834, "c": 19.205}, "sites": [["Na", "9d", 0.5, 0, 0.5], ["Ag", "9e", 0.5, 0, 0], ["Zn", "3a", 0, 0, 0], ["Cl", "6c", 0, 0, 0.2502], ["Cl", "18h", 0.1504, 0.8496, 0.0745]], "relaxed_in": "r²SCAN", "starting_structure": "a calculated one from the Alexandria database"}, "values": {"electron_mass_mₑ": 0.4, "electron_masses_by_direction_mₑ": {"in the ab plane": 0.38, "along c": 0.42}, "electron_density_of_states_mass_mₑ": 0.39, "effective_density_of_conduction_states_at_300_K_per_cm3": 6.1e+18, "conduction_bottom_at": "Γ", "distance_to_the_next_conduction_band_eV": 1.07, "hole_mass_mₑ": 3.8, "hole_masses_by_direction_mₑ": {"in the ab plane": 2.9, "along c": 10}, "hole_density_of_states_mass_mₑ": 8.7, "effective_density_of_valence_states_at_300_K_per_cm3": 6.4e+20, "valence_top_at": "Γ", "distance_to_the_next_valence_band_eV": 0.0}, "ground_state": {"method": "r²SCAN", "program": "dft", "energy_above_hull_meV_per_atom": 25, "magnetic_order": "none"}, "notes_on_the_results": {"notes": ["Two bands meet at the valence top, to within 5 meV.", "The remaining notes are on the crystal's structure and ground state.", "The crystal's relaxation began in space group C2/m with 15 atoms in the primitive cell, and ended within 0.03 Å of the higher symmetry of space group R-3m."]}, "run_times": {"this_property": ["r²SCAN single point with band energies, 5 runs (15 atoms, 3×3×3 k-mesh): from 10 s (bands at 50 k-points) to 23 s (bands at 320 k-points) on 16 vCPUs (Intel Xeon), summing to 89 s.", "r²SCAN single point with band energies (15 atoms, 3×3×3 k-mesh, bands at 5 k-points): 19 s on 4 vCPUs (Intel Xeon).", "BoltzTraP2, band interpolation and Boltzmann transport (15 atoms, 7 bands, 566 irreducible k-points): 26 s on 4 vCPUs (AMD EPYC).", "Together these used 27 vCPU-minutes."]}}